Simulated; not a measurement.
{"formula": "SrYMg2Ni8", "space_group": "R3m", "property": "electric field gradients and quadrupole couplings", "method": {"name": "r²SCAN", "program": "our DFT code", "known_error": "In our tests on 74 crystals, none a known magnet or with a U, 83 quadrupole couplings lay typically 10% from the measured ones, but small ones can be far off, and in four salts with nearly degenerate d orbitals Fe's Mössbauer splittings were mostly 1.6 to 3 times too large."}, "notes": ["The gradients are for atoms at rest. Vzz is the tensor's principal value of largest size. A coupling is the size of eQVzz/h, for the isotope's tabulated quadrupole moment Q (Stone, IAEA, INDC(NDS)-0833, 2021). A site's number counts its element's sites in the structure's order.", "The gradient at Ni1, Ni2, Ni3 and Ni4 is less sure than the known error says. In our repeats of gradients over 0.3 × 10²¹ V/m² that passed our other checks, our DFT code's and VASP's sizes differed by over a quarter at 17 of 48 sites of Ni and 12 of 44 of Ir, against 4% of all others.", "The gradients are those of the magnetic state, whose order, uneven filling of the orbitals or slight distortion can give a site a gradient or an asymmetry that the structure's symmetry forbids. Where it makes a site's atoms differ, the largest is given. An NQR line leaves out the hyperfine field of that order, which would split it."], "caution": "The crystal's structure or ground state is in some doubt; see the notes after the results.", "structure": {"cell": {"a": 4.958, "c": 24.328}, "sites": [["Sr", "3a", 0, 0, 0], ["Y", "3a", 0, 0, 0.4993], ["Mg", "3a", 0, 0, 0.3752], ["Mg", "3a", 0, 0, 0.8744], ["Ni", "3a", 0, 0, 0.1875], ["Ni", "3a", 0, 0, 0.6881], ["Ni", "9b", 0.1631, 0.8369, 0.7725], ["Ni", "9b", 0.1666, 0.8334, 0.2679]], "relaxed_in": "r²SCAN", "starting_structure": "a calculated one, made by putting other elements into a structure from the Materials Project or the Crystallography Open Database and relaxing it with the learned potential PET-OMat"}, "values": {"sites": {"Sr": {"Vzz_1e21_V_per_m2": -0.11, "asymmetry": 0.0, "isotope": "87Sr", "quadrupole_coupling_size_MHz": 0.841, "highest_NQR_line_MHz": 0.14}, "Y": {"Vzz_1e21_V_per_m2": -0.15, "asymmetry": 0.0}, "Mg1": {"Vzz_1e21_V_per_m2": -0.18, "asymmetry": 0.0, "Vzz_axis": "along c (towards a neighbouring Y)", "isotope": "25Mg", "quadrupole_coupling_size_MHz": 0.869, "highest_NQR_line_MHz": 0.261}, "Mg2": {"Vzz_1e21_V_per_m2": 0.22, "asymmetry": 0.0, "Vzz_axis": "along c (towards a neighbouring Sr)", "isotope": "25Mg", "quadrupole_coupling_size_MHz": 1.05, "highest_NQR_line_MHz": 0.314}, "Ni1": {"Vzz_1e21_V_per_m2": -0.94, "asymmetry": 0.0, "isotope": "61Ni", "quadrupole_coupling_size_MHz": 3.67, "highest_NQR_line_MHz": 1.84}, "Ni2": {"Vzz_1e21_V_per_m2": -2.11, "asymmetry": 0.0, "isotope": "61Ni", "quadrupole_coupling_size_MHz": 8.27, "highest_NQR_line_MHz": 4.13}, "Ni3": {"Vzz_1e21_V_per_m2": -1.49, "asymmetry": 0.29, "isotope": "61Ni", "quadrupole_coupling_size_MHz": 5.84, "highest_NQR_line_MHz": 2.96}, "Ni4": {"Vzz_1e21_V_per_m2": -1.44, "asymmetry": 0.41, "isotope": "61Ni", "quadrupole_coupling_size_MHz": 5.63, "highest_NQR_line_MHz": 2.9}}}, "ground_state": {"method": "r²SCAN", "program": "our DFT code", "energy_above_hull_meV_per_atom": 67, "magnetic_order": "ferromagnetic", "kind_of_order_is_decided_in_this_method": false}, "notes_on_the_results": {"notes": ["At Sr, Y, Ni1, Ni2, Ni3 and Ni4, a coarser mesh of k-points may change the gradient by up to a quarter, or by 0.04 × 10²¹ V/m² where it is small.", "The remaining notes are on the crystal's structure and ground state.", "The magnetic order is undecided, since the lowest states are too close to rank with confidence. DFT often gives a metal weak moments that the real one lacks, so this one's may not be real."]}, "run_times": {"this_property": ["Our DFT code, r²SCAN single point with electric field gradients, 2 runs (12 atoms, spin-polarised): 66 s (500 k-points) and 3.1 min (1,323 k-points) on 16 vCPUs (Intel Xeon)."]}}